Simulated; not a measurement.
{"formula": "Co3IrTe8", "space_group": "C2/m", "property": "orbital make-up of the electronic states", "method": {"name": "r²SCAN+rVV10, with Löwdin's projections of the states", "program": "our DFT code", "known_error": "In our tests on 61 crystals, our DFT code and VASP agreed within 0.05 eV on a centre and 1 point on a share nine times in ten, but another choice of orbitals often changes a share by 10 to 60% of itself, and typically moves a centre by 0.1 eV, or by 0.3 for an early metal's d and 0.7 for a metal's p."}, "notes": ["Our DFT code projects the states on free atoms' orbitals, made orthogonal by Löwdin's method, and our own script averages over energy, so counts and shares are approximate.", "A shell's centre is the mean energy of the middle 80% of its filled states, over all its element's atoms, and its marks are the means around their 10% and 90% points. Its count includes its share of the bonds, so a formally empty shell has one too.", "Energies are from the Fermi level, and states are counted down to −12 eV, or −17 for Te 5s and Te 5p. A shell may have gaps between its marks, so its centre is a mean and needn't be a level. Weight in a distant band can pull a mark far out, and the centre too.", "Densities of states are of both spins, and are converged to about 5%, except beside narrow peaks and in dips. Those at the Fermi level are averaged over about 0.1 eV, so beside a steep edge they take in its tail.", "The rest of the states lies in shells that aren't named, such as most elements' outer s, or in no orbital, as between the atoms. Most metals' empty p shells aren't projected on, so their neighbours' counts and shares take in part of that weight.", "These states are calculated without spin–orbit coupling, which would split Ir 5d and Te 5p."], "values": {"filled_shells": {"Co 3d": {"electrons_per_atom": 8.0, "centre_eV": -1.59, "lower_mark_eV": -3.5, "upper_mark_eV": -0.6}, "Ir 5d": {"electrons_per_atom": 8.1, "centre_eV": -2.93, "lower_mark_eV": -5.4, "upper_mark_eV": -1.0}, "Te 5s": {"electrons_per_atom": 1.9, "centre_eV": -11.56, "lower_mark_eV": -13.0, "upper_mark_eV": -7.5}, "Te 5p": {"electrons_per_atom": 4.1, "centre_eV": -3.39, "lower_mark_eV": -5.8, "upper_mark_eV": -0.8}}, "states_at_the_fermi_level_per_eV_per_atom": 0.46, "mean_states_per_eV_per_atom_in_ranges_from_the_fermi_level": {"−1.5 to 0 eV": 1.28, "−0.3 to 0 eV": 0.52, "0 to 0.3 eV": 0.43, "0 to 1.5 eV": 0.4}, "shares_at_the_fermi_level_percent": {"Te 5p": 61, "Co 3d": 26, "Ir 5d": 8, "Te 5s": 2, "the rest": 4}, "states_at_the_fermi_level_per_eV_per_atom_of_its_element": {"Co 3d": 0.47, "Ir 5d": 0.44, "Te 5s": 0.012, "Te 5p": 0.42}}, "structure": {"cell": {"a": 11.052, "b": 7.592, "c": 8.595, "beta": 130.01}, "sites": [["Co", "2a", 0, 0, 0], ["Co", "4f", 0.25, 0.25, 0.5], ["Ir", "2b", 0, 0.5, 0], ["Te", "4i", 0.0486, 0, 0.3326], ["Te", "4i", 0.4491, 0, 0.6564], ["Te", "8j", 0.2083, 0.242, 0.172]], "relaxed_in": "r²SCAN+rVV10", "starting_structure": "a calculated one from the Alexandria database"}, "ground_state": {"method": "r²SCAN+rVV10", "program": "our DFT code", "energy_above_hull_meV_per_atom": 34, "magnetic_order": "none"}, "notes_on_the_results": {"notes": ["Within 1.5 eV of the Fermi level the density of states, per eV and atom and averaged over about 0.1 eV, is highest (2.34) at −1.20 eV. It stays above half of that from −1.43 to −0.58 eV. Within 1.5 eV of the Fermi level it is lowest (0.17) at +0.80 eV."]}, "run_times": {"this_property": ["Our DFT code, r²SCAN+rVV10 single point with density of states (12 atoms, 7×7×7 k-mesh, 12×12×12 k-mesh for the density of states): 91 s on 16 vCPUs (AMD EPYC)."]}}